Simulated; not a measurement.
{"formula": "NaLi2PbF8", "space_group": "P2/m", "property": "magnetic ground state among collinear orders", "method": {"name": "r²SCAN", "program": "dft", "known_error": "On insulators without a U in our tests, it told rightly whether a magnet has a net moment or is an antiferromagnet in 124 of 135, missed measured ordered moments by 0.4 μB on average, and gave an order to 9 of 22 that really have none. Its competing phases and elements may have used any of our builds. Put on one zero, their energies agreed within 0.13 meV per atom in nine of ten, but about one magnetic run in fifty ended in another state."}, "notes": ["The moments are spins alone, and a site's is that within a sphere whose radius is about 0.4 of its atom's shortest bond.", "A label such as F1 counts that element's sites, in the structure's order.", "The values with spin–orbit coupling rest on a further run, with no atom moved and the spins started along c. All the others leave it out.", "Where the moments lie on non-metals, the gap in r²SCAN can be far narrower than a hybrid functional's."], "caution": "Some of these results are doubtful; see the notes after them.", "values": {"magnetic_order": "ferromagnetic", "kind_of_order_is_decided_in_this_method": false, "net_moment_μB_per_formula_unit": 1.0, "magnetisation_T": 0.079, "site_moments_μB": {"F1": 0.49}, "with_spin_orbit": {"sizes_of_spin_moments_μB": {"F": {"from": 0.0, "to": 0.49}}, "net_spin_moment_μB_per_formula_unit": 1.0}, "without_it_on_the_same_k_points": {"sizes_of_spin_moments_μB": {"F": {"from": 0.0, "to": 0.49}}, "net_spin_moment_μB_per_formula_unit": 1.0}, "list_of_orders": [{"order": "spins opposed in none of the F1–F1 pairs at 2.03 Å, none at 2.73 Å, all at 4.57 Å and all at 6.75 Å", "energy_meV_per_magnetic_atom": 0.0}, {"order": "parallel spins", "energy_meV_per_magnetic_atom": 0}, {"order": "spins opposed in none of the F1–F1 pairs at 2.03 Å, none at 2.73 Å, none at 4.57 Å and all at 6.75 Å", "energy_meV_per_magnetic_atom": 0.0}, {"order": "spins opposed in none of the F1–F1 pairs at 2.03 Å, none at 2.73 Å, all at 4.57 Å and none at 6.75 Å", "energy_meV_per_magnetic_atom": 0.0}, {"order": "spins opposed in all of the F1–F1 pairs at 2.03 Å, none at 2.73 Å, none at 4.57 Å and all at 6.75 Å (0.2 μB on F)", "energy_meV_per_magnetic_atom": 269}]}, "structure": {"cell": {"a": 4.438, "b": 6.749, "c": 4.92, "beta": 92.92}, "sites": [["Na", "1a", 0, 0, 0], ["Li", "2l", 0.5, 0.2578, 0.5], ["Pb", "1b", 0, 0.5, 0], ["F", "2m", 0.2126, 0, 0.5865], ["F", "2n", 0.2668, 0.5, 0.664], ["F", "4o", 0.2538, 0.2684, 0.1685]], "relaxed_in": "r²SCAN", "starting_structure": "a calculated one from the Alexandria database"}, "ground_state": {"method": "r²SCAN", "program": "dft", "energy_above_hull_meV_per_atom": 66}, "notes_on_the_results": {"notes": ["By their coarse meshes of k-points, the list's energies can be several meV off.", "Started from a learned potential's guess instead, DFT relaxes the crystal into another form, with space group P2/m and 12.69 Å³ per atom, which is 15 meV per atom lower, and which the energy above the hull doesn't count. That form is ferromagnetic, with moments of up to 0.48 μB within atomic spheres.", "The magnetic order is undecided, since the lowest states are too close to rank with confidence. One of them has opposed spins and no net moment, and the values are for another.", "This is the lowest state found from 20 collinear starts. The list's distances and energies, per magnetic atom, are from rougher runs with fewer k-points, on the structure relaxed from parallel spins. With the full k-points, and relaxed only where that promised a gain, the best other state lies within 0.1 meV per magnetic atom of it. In the rougher runs, an opposed order at +1.1 meV per magnetic atom has a gap in r²SCAN that is 0.38 eV wider than parallel spins'. The list leaves out further states, from +0.5 up. The atoms that count as magnetic here are 1/4 of the F."]}}